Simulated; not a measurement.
{"formula": "PdTeI6", "space_group": "C2/m", "property": "orbital make-up of the electronic states", "method": {"name": "r²SCAN+rVV10, with Löwdin's projections of the states", "program": "our DFT code", "known_error": "In our tests on 61 crystals, our DFT code and VASP agreed within 0.05 eV on a centre and 1 point on a share nine times in ten, but another choice of orbitals often changes a share by 10 to 60% of itself, and typically moves a centre by 0.1 eV, or by 0.3 for an early metal's d and 0.7 for a metal's p."}, "notes": ["Our DFT code projects the states on free atoms' orbitals, made orthogonal by Löwdin's method, and our own script averages over energy, so counts and shares are approximate.", "A shell's centre is the mean energy of the middle 80% of its filled states, over all its element's atoms, and its marks are the means around their 10% and 90% points. Its count includes its share of the bonds, so a formally empty shell has one too.", "Energies are from the valence-band top, and states are counted down to −12 eV, or −17 for Te 5s, Te 5p and I 5p. A shell may have gaps between its marks, so its centre is a mean and needn't be a level. Weight in a distant band can pull a mark far out, and the centre too.", "The shares of the highest filled and the lowest empty state are means over any states that are degenerate with them. Those within 0.3 eV can differ, since a flatter band nearby can outweigh that state.", "The rest of the states lies in shells that aren't named, such as most elements' outer s, or in no orbital, as between the atoms. Most metals' empty p shells aren't projected on, so their neighbours' counts and shares take in part of that weight.", "These states are calculated without spin–orbit coupling, which would split I 5p and Te 5p.", "The remaining notes are on the crystal's structure and ground state.", "With spin–orbit coupling a gap in r²SCAN+rVV10 is usually too narrow, so it needn't be nearer the real one than the gap without."], "caution": "The crystal's structure or ground state is in some doubt; see the notes after the results.", "structure": {"cell": {"a": 7.498, "b": 11.747, "c": 7.347, "beta": 102.44}, "sites": [["Pd", "2a", 0, 0, 0], ["Te", "2c", 0, 0, 0.5], ["I", "4i", 0.3623, 0, 0.7504], ["I", "8j", 0.1252, 0.1624, 0.2438]], "relaxed_in": "r²SCAN+rVV10", "starting_structure": "a calculated one from the Alexandria database"}, "values": {"filled_shells": {"Pd 4d": {"electrons_per_atom": 9.1, "centre_eV": -2.27, "lower_mark_eV": -4.3, "upper_mark_eV": -0.7}, "Te 5s": {"electrons_per_atom": 2.0, "centre_eV": -11.83, "lower_mark_eV": -14.2, "upper_mark_eV": -4.3}, "Te 5p": {"electrons_per_atom": 3.2, "centre_eV": null, "lower_mark_eV": null, "upper_mark_eV": -2.8}, "I 5p": {"electrons_per_atom": 5.1, "centre_eV": -2.08, "lower_mark_eV": -4.6, "upper_mark_eV": -0.5}}, "shares_within_0.3_eV_of_the_valence_band_top_percent": {"I 5p": 73, "Pd 4d": 25, "Te 5s": 1, "the rest": 2}, "shares_within_0.3_eV_of_the_conduction_band_bottom_percent": {"I 5p": 61, "Pd 4d": 31, "Te 5p": 3, "the rest": 4}, "shares_of_the_highest_filled_state_percent": {"I 5p": 77, "Pd 4d": 20, "Te 5s": 2, "the rest": 2}, "shares_of_the_lowest_empty_state_percent": {"I 5p": 61, "Pd 4d": 33, "Te 5p": 2, "the rest": 4}}, "ground_state": {"method": "r²SCAN+rVV10", "program": "our DFT code", "energy_above_hull_meV_per_atom": 79, "magnetic_order": "none"}, "notes_on_the_results": {"notes": ["Part of Te 5p lies far down, among the s bands, which pull its lower mark down to −9.7 eV, and can pull its centre too, which comes out at −4.82 eV, so neither is given as a value.", "The remaining notes are on the crystal's structure and ground state.", "The crystal's relaxation moved far from the starting structure.", "In our tests on compounds of Rh, Ir, Pd, Pt or Au with oxygen or a halogen, so narrow a gap in r²SCAN+rVV10 was typically 45 to 65% narrower than HSE06's, which may itself be too wide."]}, "run_times": {"this_property": ["Our DFT code, r²SCAN+rVV10 single point with density of states (8 atoms, 100 k-points, 648-point k-mesh for the density of states): 28 s on 16 vCPUs (Intel Xeon)."]}}